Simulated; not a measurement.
{"formula": "NiMnTe3", "space_group": "R-3", "property": "Bader charges", "method": {"name": "r²SCAN, with Bader's analysis of the density", "program": "our DFT code", "known_error": "In our tests on over 100 crystals, our DFT code's and VASP's mean charges of an element differed by 0.01 e in the median, and by about 0.3 e at most, in perchlorates, where our DFT code's match a calculation with all the electrons."}, "notes": ["A Bader charge is not an oxidation state: in a salt it's usually smaller, and in an alloy it also counts how the atoms share the space.", "Our own script averages the atoms' charges, and gives any maximum of the density on a bond between two like atoms of a non-metal or metalloid to those atoms.", "Electrons between the atoms, as in an electride, count as an atom's unless the density has a maximum there.", "The values leave out spin–orbit coupling.", "The remaining notes are on the crystal's structure and ground state.", "r²SCAN can give a metal moments that are too large, or that the real one lacks, and can choose the wrong order."], "caution": "The crystal's structure or ground state is in some doubt; see the notes after the results.", "values": {"mean_charges_e": {"Ni": 0.21, "Mn": 0.88, "Te": -0.36}, "mean_basin_volumes_Å3": {"Ni": 12.8, "Mn": 12.9, "Te": 31.1}}, "structure": {"cell": {"a": 6.86, "c": 17.535}, "sites": [["Ni", "6c", 0, 0, 0.1598], ["Mn", "6c", 0, 0, 0.3463], ["Te", "18f", 0.0149, 0.3231, 0.7526]], "relaxed_in": "r²SCAN", "starting_structure": "a calculated one from the Alexandria database"}, "ground_state": {"method": "r²SCAN", "program": "our DFT code", "energy_above_hull_meV_per_atom": 124, "magnetic_order": "antiferromagnetic", "kind_of_order_is_decided_in_this_method": false}, "notes_on_the_results": {"notes": ["The remaining notes are on the crystal's structure and ground state.", "The magnetic order is undecided, since the lowest states are too close to rank with confidence.", "The Mn ions lie on a symmetry axis and, by a rough count from the net moment, may have their d level partly filled. Uniform strains that split it led to no clearly lower state, but no run started from a Jahn–Teller distortion that alternates from ion to ion. So r²SCAN could have missed a gap that needs such a distortion, or an order of the orbitals or charges."]}, "run_times": {"this_property": ["Our DFT code, r²SCAN single point with Bader charges (20 atoms, 256 k-points, spin-polarised): 79 s on 16 vCPUs (AMD EPYC)."]}}